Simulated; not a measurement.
{"formula": "Mg3ZnO4", "space_group": "Cmmm", "property": "point defect", "of": {"defect": "Cl on O's site", "site": ["O", "4h", 0.2452, 0, 0.5]}, "method": {"name": "r²SCAN supercell at one k-point, searched from several starting structures in PBEsol, corrected for its size, and set against HSE06's band edges", "program": "VASP 6.6.1, with our DFT code for the band edges and the permittivity, and pydefect 0.10.1 for the correction"}, "notes": ["Charges from +1 to −1 were calculated, in a supercell of 96 atoms whose images lie 10.3 Å apart. There, at one mean-value k-point, away from Γ, VASP relaxed eleven defect structures with PBEsol, and then, with r²SCAN, the best at each charge that the defect held. A relaxation stops, often at its first step in the second functional, once it is predicted to gain under 4 meV more in the first or 8 meV in the second, and that gain is counted. One that runs out of steps may have up to 50 meV left. The size correction (after Kumagai and Oba) uses a static permittivity of 12.0 to 12.8 by axis. Of two sites it is on the one that is lowest at a charge of +1, by 0.18 eV in PBEsol. Its other charges were started only there, and on another site its levels may differ.", "The remaining notes are on the crystal's structure and ground state.", "The gap in r²SCAN is typically 20 to 30% too narrow, by our tests."], "caution": "Some of these results are doubtful; see the notes after them.", "structure": {"cell": {"a": 5.965, "b": 8.44, "c": 2.987}, "sites": [["Mg", "2a", 0, 0, 0], ["Mg", "4f", 0.25, 0.25, 0.5], ["Zn", "2b", 0.5, 0, 0], ["O", "4h", 0.2452, 0, 0.5], ["O", "4i", 0, 0.2473, 0]], "relaxed_in": "r²SCAN", "starting_structure": "a calculated one from the Alexandria database"}, "values": {"host_band_gap_eV": 5.29, "stable_charges": [1, 0], "transition_levels": [{"charges": "+1/0", "above_valence_band_eV": 5.26, "below_conduction_band_eV": 0.03, "kind": "shallow donor"}], "formation_energy_with_fermi_level_at_valence_band_top_eV": {"+1": -0.24, "0": 5.02}, "formation_energy_with_fermi_level_in_mid_gap_eV": 2.4, "growth_for_these_energies": {"favours_the_defect": "most", "chemical_potentials_from_elements_at_0_K_eV": {"Cl": -2.07, "O": -3.27}, "in_equilibrium_with": ["the phases into which the crystal would decompose, in its place", "elemental Zn", "solid ZnO from the Materials Project", "solid ZnCl₂ from the Materials Project"]}}, "ground_state": {"method": "r²SCAN", "program": "our DFT code", "energy_above_hull_meV_per_atom": 24, "magnetic_order": "none"}, "notes_on_the_results": {"notes": ["Aligned by the mean electrostatic potential, HSE06's valence-band top lies 0.94 eV below r²SCAN's, and its conduction-band bottom 0.16 eV above r²SCAN's, whose gap is 4.19 eV with the supercell's settings. Unless it is said below, a deep level stays put while those edges move, so its depth changes by that edge's shift.", "The level (+1/0) is shallow: no deeper state of its electron was found by a search that began in PBEsol, and a hydrogen-like model with a calculated band mass of 0.33 free-electron masses binds it by roughly 0.03 eV.", "At a charge of +1, it has 2 Zn at 2.32 Å and 4 Mg at 2.34 Å, where O had 4 Mg at 2.10 Å and 2 Zn at 2.13 Å.", "These energies put the crystal 24 meV per atom above its competing phases of other formulas, which is within the functional's error, so it is taken as level with them, which narrows the chemical potentials' range or fixes them.", "At a charge of −1 the extra electrons spread widely from each of the search's usual starting structures that settled in PBEsol, whose conduction band lies too low. So four distorted starting structures were relaxed again at a k-point where that band lies 1.10 eV higher. None gave a settled structure with those electrons localised in the gap. A DX centre isn't ruled out.", "Cl₂ and O₂ are taken as no richer than at 1000 K and 1 bar, and all else is at 0 K. With the Fermi level less than 0.24 eV above the valence-band top its energy is below zero, so it would form until it had pushed the Fermi level back.", "Only the nearest neighbours are listed, so longer bonds may be left out. HSE06 often makes so wide a gap too narrow, by a few tenths of an eV or, in the widest, by over 2 eV, so levels may lie further from one edge or both than is given, and one just inside the true gap may be missed. The edges' error also passes into the formation energies of charged states, and of those with a shallow or localised carrier.", "Another form of this crystal is 1 meV per atom lower, so this one may be unstable to a distortion that this supercell can't hold."], "on_the_method": {"known_error": "Twenty donors' levels were 0.15 eV from measured ones on average, but the seven deeper than 0.1 eV were 0.4 off and the worst 1.4; formation energies were 0.5 eV off for Schottky and Frenkel pairs, nearly all in halides, and a like calculation of neutral oxygen vacancies was 0.8 eV off."}}, "run_times": {"this_property": ["Our DFT code, r²SCAN single point (8 atoms, 120 k-points): 3 s on 4 vCPUs (AMD EPYC).", "Our DFT code, HSE06 single point with band energies (8 atoms, 105 k-points, bands at 4 k-points): 17 s on 16 vCPUs (Intel Xeon).", "Our DFT code, r²SCAN single point with band energies (8 atoms, 250 k-points, bands at 4 k-points): 4 s on 4 vCPUs (AMD EPYC).", "Our DFT code, r²SCAN DFPT Γ-point phonons, permittivity and Born charges with their ground state (8 atoms, 120 k-points, further k-points of its own for the field's response): 10 s on 16 vCPUs (AMD EPYC).", "pydefect, finite-size charge corrections, 13 runs: 2 to 3 s each on 4 vCPUs (AMD EPYC), summing to 33 s.", "Its runs, timed or not, include those on the perfect crystal, and any on an element, but not those behind its hull of competing phases."]}}